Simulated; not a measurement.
{"formula": "InAl3As4", "space_group": "P-43m", "property": "a dopant's or impurity's charge states, levels and formation energy", "of": {"defect": "Be on Al's site"}, "series": ["Guests on Al's site in InAl3As4 (P-43m)", "Be on Al's site in different crystals"], "results": {"r²SCAN": {"method": {"name": "r²SCAN supercell at one k-point, searched from several starting structures in PBEsol, corrected for its size, and set against HSE06's band edges, with the energies of the states that are stable or nearly so from a larger supercell of 96 atoms", "program": "VASP 6.6.1 for the supercells and the alignment of the band edges, and our DFT code for the host's permittivities, gap in HSE06 and competing phases, with our own scripts for the search, the relaxations and the size correction", "known_error": "As it's run here, 23 levels of single acceptors were 0.20 eV from measured ones on average, or 48% of their mean depth, and mostly too deep. It gave no value for 1 more, which may be the harder ones. The tests of the method as it's run here weren't blind: the calculation, and our rules for which values count, were refined after results on those cases had been seen, though nothing was fitted to them. With earlier builds and no larger supercell, a blind test missed our pass mark on 15 acceptors, whose depths were 0.20 eV from measured ones on average (75% of the mean depth), and mostly too large. Formation energies were checked only for 8 interstitial 3d metals in Si, and were 0.43 eV (16%) from measured ones on average, and mostly too low.", "formation_energies": "They are VASP's, all shifted by under 0.01 eV, which is our DFT code's difference from it on single points at a charge of −1, each with its own elements. That is because VASP's PAW files here are lighter."}, "values": {"host_band_gap_in_HSE06_eV": 2.15, "stable_charges": [0, -1], "transition_levels": [{"charges": "0/-1", "rests_on": "a hydrogen-like model with r²SCAN's band mass", "above_valence_band_eV": 0.09, "below_conduction_band_eV": 2.06, "kind": "shallow acceptor"}], "formation_energy_with_fermi_level_at_valence_band_top_eV": {"0": 0.98, "-1": 1.07}, "formation_energy_with_fermi_level_in_mid_gap_eV": -0.01, "growth_for_these_energies": {"favours_the_defect": "most", "chemical_potentials_from_elements_at_0_K_eV": {"Be": -0.1, "Al": -0.94}, "in_equilibrium_with": ["the phases into which the crystal would decompose, in its place", "solid Be₃As₂ from our own calculations", "solid BeAs₂ (structure by analogy)", "solid AlAs from the Materials Project"]}}, "bader_charges": {"method": "Bader's partition of r²SCAN's density in our DFT code, on VASP's structures and spins, in units of e. They are usually much smaller than formal charges.", "by_the_cell's_charge": {"−1": {"guest": 1.58, "atom_that_it_replaces": 2.09, "nearest_neighbours": [{"element": "As", "count": 4, "mean_charge": -1.74, "in_the_perfect_crystal": -1.78}]}}}, "second_code": {"method": "Our DFT code repeated the stable states in r²SCAN as single points on VASP's structures and spins, with its own PAW files and its own energies of the elements. It then searched each for a lower electronic state, with the spin free and the atoms held. The structures, the band edges, any change in a larger supercell and any hydrogen-like estimate are taken from the first calculation, so those aren't checked.", "formation_energy_from_the_elements_in_mid_gap": {"VASP_eV": 0.83, "dft_eV": 0.84, "difference_as_percent": 0.5}, "search_by_charge": {"−1": "It found no state more than 0.05 eV lower."}}}, "HSE06": {"method": {"name": "HSE06 supercell at one k-point, with the atoms relaxed from where r²SCAN left them after a search in PBEsol, and corrected for its size, with r²SCAN's changes of energy in a larger supercell of 96 atoms", "program": "Our DFT code, after the semilocal runs in VASP 6.6.1, with our own scripts for the search, the relaxations and the size correction", "known_error": "As it's run here, 22 levels of single acceptors were 0.12 eV from measured ones on average, or 29% of their mean depth. It gave no value for 2 more, which may be the harder ones. The tests of the method as it's run here weren't blind: the calculation, and our rules for which values count, were refined after results on those cases had been seen, though nothing was fitted to them."}, "values": {"host_band_gap_eV": 2.15, "stable_charges": [0, -1], "transition_levels": [{"charges": "0/-1", "rests_on": "a hydrogen-like model with r²SCAN's band mass", "above_valence_band_eV": 0.09, "below_conduction_band_eV": 2.07, "kind": "shallow acceptor"}]}}, "DD-RSH-CAM": {"method": {"name": "DD-RSH-CAM supercell at one k-point, with the atoms relaxed from where r²SCAN left them after a search in PBEsol, and corrected for its size, with r²SCAN's changes of energy in a larger supercell of 96 atoms", "program": "Our DFT code, after the semilocal runs in VASP 6.6.1, with our own scripts for the search, the relaxations and the size correction", "known_error": "As it's run here, 20 levels of single acceptors were 0.53 eV from measured ones on average, or 122% of their mean depth, and mostly too deep. We count that as a miss. It gave no value for 4 more, which may be the harder ones. The tests of the method as it's run here weren't blind: the calculation, and our rules for which values count, were refined after results on those cases had been seen, though nothing was fitted to them."}, "values": {"host_band_gap_eV": 2.26, "stable_charges": [0, -1], "transition_levels": [{"charges": "0/-1", "rests_on": "a hydrogen-like model with r²SCAN's band mass", "above_valence_band_eV": 0.09, "below_conduction_band_eV": 2.17, "kind": "shallow acceptor"}]}}}, "agreement": "The functionals r²SCAN, HSE06 and DD-RSH-CAM agree that this defect can turn negative (an acceptor level), and that it is stable at a charge of 0 and −1. A level counts here however deep it is, and needn't dope the crystal. The one level that can be compared is (0/−1): r²SCAN, HSE06 and DD-RSH-CAM make it shallow by the same hydrogen-like model, and differ by under 1% of the gap. These results aren't independent: the hybrids start from r²SCAN's structures and spins, or from each other's, and try no other charge, and r²SCAN takes HSE06's band edges.", "formation_energy_from_the_elements_in_mid_gap": {"about": "The guest comes from its element at 0 K, and any atom that it replaces returns to its own, so no compound limits their chemical potentials. The Fermi level is in the middle of HSE06's gap, and each method has its own lowest charge there. The elements have r²SCAN's structures and magnetic orders in each method, but for weak moments and moves worth under 0.05 eV, and any change that r²SCAN found in a larger supercell is added in each. Unless it's noted otherwise, the r²SCAN and rev-vdW-DF2 values are VASP's, shifted by our DFT code's difference from it on single points in r²SCAN. The HSE06 value comes from the same code and supercells as its levels, with no dispersion forces. The rev-vdW-DF2 value comes from single points in VASP on r²SCAN's structures and spins, at each charge within 0.5 eV of the lowest in r²SCAN. HSE06's and rev-vdW-DF2's formation energies haven't been checked against measurements.", "r²SCAN": {"program": "VASP, shifted towards our DFT code", "charge": -1, "energy_eV": 0.84}, "HSE06": {"program": "our DFT code", "charge": -1, "energy_eV": 0.83, "by_charge_with_fermi_level_at_valence_band_top_eV": {"−1": 1.91}}, "rev-vdW-DF2": {"program": "VASP, shifted towards our DFT code", "charge": -1, "energy_eV": 0.61}, "agreement": {"on_the_sign": "they agree", "spread_eV": 0.23, "spread_as_percent_of_the_mean_size": 30}}, "explaining_quantities": {"about": "These are for the first supercell, and the charges that came out stable, except those whose energy is only an estimate. Each functional relaxes from the last one's structure, and stops once it's predicted to gain under 8 meV more (16 in r²SCAN, after its first step), so distances may be a few hundredths of an Å off its own minimum, or still the last one's. One k-point can split bonds that should be equal, by as much as 6% for a soft centre in a narrow gap, and so a splitting of that size doesn't show a real distortion. A guest's move off its site may be false too. Orbitals are Kohn–Sham ones at the supercell's one k-point, which misses the band edges, and count from that functional's own valence-band top with no correction for the cell's charge, so they aren't transition levels. The nearest atoms needn't all be bonded.", "host_band_edges_on_r²SCAN's_structure_with_the_mean_potentials_aligned": {"r²SCAN": {"valence_band_top_eV": 0.0, "conduction_band_bottom_eV": 1.87}, "HSE06": {"valence_band_top_eV": -0.21, "conduction_band_bottom_eV": 1.94}}, "host_static_permittivity_in_r²SCAN_principal_values": [11.2, 11.2, 11.2], "r²SCAN": {"moments_and_shares": "within VASP's atomic spheres", "nearest_atoms_of_the_replaced_atom_Å": {"As": [2.47, 2.47, 2.47, 2.47]}, "by_charge": {"-1": {"nearest_atoms_Å": {"As": [2.32, 2.32, 2.32, 2.32]}, "guest_off_its_site_Å": 0.0, "largest_move_of_a_host_atom_Å": 0.16, "the_cell's_moment_μB": 0, "highest_filled_orbital": {"eV": -0.3, "percent_on_the_guest": 1}, "lowest_empty_orbital": {"eV": 2.33, "percent_on_the_guest": 2}}}}, "HSE06": {"moments_and_shares": "Hirshfeld's and Voronoi's, in our DFT code", "nearest_atoms_of_the_replaced_atom_Å": {"As": [2.47, 2.47, 2.47, 2.47]}, "by_charge": {"-1": {"nearest_atoms_Å": {"As": [2.32, 2.32, 2.32, 2.32]}, "guest_off_its_site_Å": 0.0, "largest_move_of_a_host_atom_Å": 0.16, "the_cell's_moment_μB": 0, "highest_filled_orbital": {"eV": -0.35, "percent_on_the_guest": 2}, "lowest_empty_orbital": {"eV": 2.62, "percent_on_the_guest": 2}}}}, "DD-RSH-CAM": {"moments_and_shares": "Hirshfeld's and Voronoi's, in our DFT code", "nearest_atoms_of_the_replaced_atom_Å": {"As": [2.47, 2.47, 2.47, 2.47]}, "by_charge": {"-1": {"no_atom_moved_in_this_functional": true, "nearest_atoms_Å": {"As": [2.32, 2.32, 2.32, 2.32]}, "guest_off_its_site_Å": 0.0, "largest_move_of_a_host_atom_Å": 0.16, "the_cell's_moment_μB": 0, "highest_filled_orbital": {"eV": -0.35, "percent_on_the_guest": 2}, "lowest_empty_orbital": {"eV": 2.71, "percent_on_the_guest": 2}}}}}, "structure": {"host": {"relaxed_in": "r²SCAN", "relaxed_by": "our DFT code", "cell": {"a": 5.781}, "sites": [["In", "1a", 0, 0, 0], ["Al", "3c", 0, 0.5, 0.5], ["As", "4e", 0.2605, 0.2605, 0.2605]], "starting_structure": "an ordered model of a disordered alloy, made by putting other elements into a structure from the Materials Project or the Crystallography Open Database and relaxing it with the learned potential PET-OMat"}, "defect_in_r²SCAN": {"supercell_vectors_Å": [[-5.781, -5.781, 5.781], [-5.781, 5.781, 5.781], [-5.781, 0.0, -11.561]], "the_16_nearest_atoms_from_the_guest_by_charge_Å": {"-1": [["As", -1.42, 1.3, -1.29], ["As", -1.42, -1.29, 1.3], ["As", 1.42, 1.3, 1.29], ["As", 1.42, -1.3, -1.3], ["In", 0.02, 2.84, 2.84], ["In", -0.02, 2.84, -2.85], ["Al", -2.85, 0.02, -2.85], ["Al", 2.85, 0.02, 2.85], ["In", -0.04, -2.85, 2.85], ["Al", 2.85, 2.85, 0.01], ["Al", -2.85, 2.85, -0.01], ["Al", -2.85, -2.85, 0.03], ["Al", 2.85, -2.85, -0.03], ["In", 0.04, -2.86, -2.85], ["Al", 2.85, -0.02, -2.86], ["Al", -2.85, -0.03, 2.86]]}}}, "notes": {"on all the methods": ["Charges from +1 to −1 were calculated, in a supercell of 48 atoms whose images lie 10.0 Å apart. There, at one mean-value k-point, away from Γ, VASP relaxed 13 defect structures with PBEsol, and then, with r²SCAN, the best at each charge that the defect held. A relaxation stops, often at its first step in the second functional, once it is predicted to gain under 4 meV more in the first or 8 meV in the second (16 after its first step), and that gain is counted. One that runs out of steps may have up to 50 meV left. The size correction (after Kumagai and Oba) uses a static permittivity of 11.2. Of the structures in PBEsol, 4 began from random distortions, at a charge of −1. Where PBEsol left other forms near the best there, the lowest few were relaxed in r²SCAN too. That stage found no clearly lower state that is counted.", "At a charge of −1, it has 4 As at 2.32 Å, where Al had 4 As at 2.47 Å.", "Only the nearest neighbours are listed, so longer bonds may be left out.", "Every value leaves out spin–orbit coupling, which in r²SCAN narrows the host's gap by 0.10 eV (5%).", "The host was relaxed with its symmetry kept. On a coarser k-mesh that both codes took, VASP's gap with the supercell's PAW files differs from our DFT code's in HSE06 by +0.001 eV (+0.0%), and in DD-RSH-CAM by +0.015 eV (+0.7%).", "DD-RSH-CAM's share of exact exchange comes from the electronic permittivity in r²SCAN, and wasn't made self-consistent. Fitted to the screening in the random-phase approximation on r²SCAN's bands, its inverse range is 1.19 Å⁻¹.", "The search can still miss a lower structure. In 91 settled defects of a random sample, twelve further random starting structures at each charge that they held lowered the least energy at some Fermi level by over 0.1 eV in 11, in r²SCAN's first supercell. The median of those falls was 0.4 eV (17% of the gap), and the largest 1.9 eV. Counting unstable charges too, 27 of 424 states fell by over 0.1 eV. This record's values include no such further random structures.", "To scale any error here, 0.1 eV is 4.6% of this crystal's gap in HSE06. The tests and other runs of ours that the methods' notes cite mostly used earlier builds of the programs."], "on r²SCAN": ["Aligned by the mean electrostatic potential, HSE06's valence-band top lies 0.21 eV below r²SCAN's, and its conduction-band bottom 0.07 eV above r²SCAN's, whose gap is 1.87 eV with the supercell's settings. Unless it is said below, a deep level stays put while those edges move, so its depth changes by that edge's shift.", "With r²SCAN, VASP also relaxed the states that are stable or nearly so in a larger supercell, of 96 atoms whose images lie 14.2 Å apart, and corrected them likewise. That changed their energies by −0.02 eV at −1. The results include those changes, while the structures are the first cell's. Any other charge takes the change of the nearest one that was repeated. Counting from the valence-band top, the first cell alone gave (0/−1) shallow, about 0.086 eV from the valence-band top by a hydrogen-like model.", "The level (0/−1) is shallow: no deeper state of its hole was found by a search that began in PBEsol, and a hydrogen-like model with a calculated band mass of 0.8 free-electron masses binds it by roughly 0.086 eV.", "These energies put the crystal 11 meV per atom above its competing phases of other formulas, which is within the functional's error, so it is taken as level with them, which narrows the chemical potentials' range or fixes them.", "With the Fermi level less than 1.08 eV below the conduction-band bottom its energy is below zero, so it would form until it had pushed the Fermi level back.", "The chemical potentials rest on energies at 0 K in r²SCAN, by our DFT code, of the elements, the host and any competing phases, each relaxed within its symmetry and searched for lower magnetic states in small cells. Those phases were picked from lists of known and predicted crystals by earlier calculations and learned potentials' estimates, so one may have been missed. Unmeasured cells that seem to be only the host with a little of the guest weren't counted.", "The potentials depend on a compound of which our lists have no measured structure. If it isn't really so stable, the defect would usually cost less."], "on HSE06": ["Our DFT code then relaxed the perfect cell and two of the defect's structures in HSE06, on the same lattice. The perfect cell's atoms moved by up to 0.01 Å, which gained 0.00 eV, and the defect's structures were given the same moves beforehand. The valence-band top and the gap of 2.15 eV are HSE06's by our DFT code for the crystal's own cell, whose atoms were relaxed likewise, but on a k-mesh and with its symmetry kept. That hardly changed the gap.", "At each structure's end our DFT code searched for a lower electronic state, with the net spin free. The atoms were held in that search, so it can miss a state that is lower only once they have moved. For the states that count it found none more than 0.03 eV lower.", "With r²SCAN, VASP also relaxed the states that are stable or nearly so in a larger supercell, of 96 atoms whose images lie 14.2 Å apart, and corrected them likewise. That changed their energies by −0.02 eV at −1. HSE06 wasn't run in that cell, and its energies at those charges are given the same changes. Any other charge takes the change of the nearest one that was repeated.", "As the Fermi level rises through the gap, the defect's charge goes from 0 to −1. (0/−1) is shallow: no deeper state of its hole was found, and a hydrogen-like model with a calculated band mass of 0.8 free-electron masses binds it by roughly 0.086 eV. No positive state was found to be stable in the gap.", "Counting from the valence-band top, the study from r²SCAN's energies, in the same gap, has (0/−1) shallow, about 0.086 eV from the valence-band top by a hydrogen-like model.", "The defect's own relaxation in HSE06 gained 0.01 eV at 0 and 0.00 eV at −1.", "A shallow level's depth isn't the hybrid's own, since the model takes the mass and permittivity that the study in r²SCAN used."], "on DD-RSH-CAM": ["Our DFT code then relaxed the perfect cell and two of the defect's structures in DD-RSH-CAM, on the same lattice. The perfect cell's atoms hardly moved. The valence-band top and the gap of 2.26 eV are DD-RSH-CAM's by our DFT code for the crystal's own cell, whose atoms were relaxed likewise, but on a k-mesh and with its symmetry kept. That hardly changed the gap. DD-RSH-CAM's share of exact exchange falls from 100% at short range to 11% at long range, which is the inverse of the crystal's electronic permittivity, and is half way between at 0.4 Å.", "At each structure's end our DFT code searched for a lower electronic state, with the net spin free. The atoms were held in that search, so it can miss a state that is lower only once they have moved. For the states that count it found none more than 0.03 eV lower.", "With r²SCAN, VASP also relaxed the states that are stable or nearly so in a larger supercell, of 96 atoms whose images lie 14.2 Å apart, and corrected them likewise. That changed their energies by −0.02 eV at −1. DD-RSH-CAM wasn't run in that cell, and its energies at those charges are given the same changes. Any other charge takes the change of the nearest one that was repeated.", "As the Fermi level rises through the gap, the defect's charge goes from 0 to −1. (0/−1) is shallow: no deeper state of its hole was found, and a hydrogen-like model with a calculated band mass of 0.8 free-electron masses binds it by roughly 0.086 eV. No positive state was found to be stable in the gap.", "Counting from the valence-band top, the study from r²SCAN's energies, in HSE06's gap of 2.2 eV, has (0/−1) shallow, about 0.086 eV from the valence-band top by a hydrogen-like model.", "The defect's own relaxation in DD-RSH-CAM gained 0.01 eV at 0 and 0.00 eV at −1.", "A shallow level's depth isn't the hybrid's own, since the model takes the mass and permittivity that the study in r²SCAN used."]}, "run_times": ["HSE06 single point, with a search for lower states, in our DFT code (48 atoms): 124 s on 8 vCPUs (AMD EPYC).", "HSE06 relaxation, with a search for lower states, in our DFT code, 3 runs (48 atoms): 80 to 717 s each on 8 vCPUs (AMD EPYC, Intel Xeon).", "HSE06 band edges of the host in our DFT code, 2 runs (8 atoms): 7 to 12 s each on 16 vCPUs (AMD EPYC).", "HSE06 relaxation of the host's own cell in our DFT code (8 atoms): 13 s on 8 vCPUs (AMD EPYC).", "DD-RSH-CAM single point, with a search for lower states, in our DFT code (48 atoms): 121 s on 8 vCPUs (AMD EPYC).", "DD-RSH-CAM relaxation, with a search for lower states, in our DFT code, 3 runs (48 atoms): 56 to 533 s each on 8 vCPUs (AMD EPYC, Intel Xeon).", "DD-RSH-CAM band edges of the host in our DFT code, 2 runs (8 atoms): 8 to 15 s each on 16 vCPUs (AMD EPYC).", "DD-RSH-CAM relaxation of the host's own cell in our DFT code (8 atoms): 19 s on 8 vCPUs (AMD EPYC).", "HSE06 single point of a reference in our DFT code, 2 runs (1 to 2 atoms): 11 to 12 s each on 8 vCPUs (AMD EPYC).", "r²SCAN single point, with a search for lower states, in our DFT code, 2 runs (48 atoms): 37 to 48 s each on 8 vCPUs (AMD EPYC).", "r²SCAN single point of a reference in our DFT code, 2 runs (1 to 2 atoms): 2 to 4 s each on 8 vCPUs (AMD EPYC)."]}